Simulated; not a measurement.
{"series": "Adatoms on Al(111) with Mg in a quarter of its top layer", "what_changes": "the adatom", "about": "These values are gathered from the members' own records, and the series may have further members that aren't given here. A pair of members is compared in the methods that have both. The methods disagree on it if two put it in opposite orders, each by more than any stated margin, and it's otherwise too close to tell if one is within that margin. Signs are counted likewise. A percentage is null where the mean size is within the margin. Agreement between methods doesn't show that they're right.", "quantities": [{"quantity": "barrier for hopping, in the easiest direction, in eV", "methods_and_checks": ["Plane-wave PAW in the DFT code. Sites and paths were searched on a learned potential that was corrected to each member's first method, and were converged in every semilocal one, while any hybrid's values are single points. A barrier for hopping is the highest saddle on the lowest route that was found from the adatom's lowest site to a copy of it, less that site's energy. On flat faces, mostly of metals, r²SCAN+rVV10's barriers have a median error of 26% against 87 measurements, which misses our mark of 20%. No strained, capped, alloyed or partly covered metal was among them."], "members": [{"member": "Al", "r²SCAN+rVV10": 0.736, "PBEsol": 0.645, "RPBE": 0.635}, {"member": "Co", "note": "Its own record lists a doubt, and the adatom is only metastable on the surface. A rearranged structure has an adsorption energy of -4.82 eV in r²SCAN+rVV10.", "r²SCAN+rVV10": 0.901, "PBEsol": 0.996, "RPBE": 0.917}, {"member": "Cu", "r²SCAN+rVV10": 0.679, "PBEsol": 0.634, "RPBE": 0.534}, {"member": "Mo", "note": "Its own record lists a doubt, and the adatom is only metastable on the surface. A rearranged structure has an adsorption energy of -5.73 eV in r²SCAN+rVV10.", "r²SCAN+rVV10": 0.611, "PBEsol": 0.64, "RPBE": 0.659}, {"member": "W", "note": "Its own record lists a doubt, and the adatom is only metastable on the surface.", "r²SCAN+rVV10": 0.562, "PBEsol": 0.555, "RPBE": 0.571}], "agreement": {"margin": 0.02, "all methods": {"on_each_member's_sign": {"agree": 5, "disagree": 0}, "on_each_pair's_order": {"agree": 6, "disagree": 3, "too_close_to_tell": 1}}, "PBEsol against r²SCAN+rVV10": {"on_each_member's_sign": {"agree": 5, "disagree": 0}, "on_each_pair's_order": {"agree": 7, "disagree": 0, "too_close_to_tell": 3}, "mean_difference": -0.0038, "mean_absolute_difference_as_percent_of_the_mean_size": 7.7, "mean_absolute_difference_in_changes_between_members_as_percent_of_their_mean_size": 55.5}, "RPBE against r²SCAN+rVV10": {"on_each_member's_sign": {"agree": 5, "disagree": 0}, "on_each_pair's_order": {"agree": 7, "disagree": 3}, "mean_difference": -0.0346, "mean_absolute_difference_as_percent_of_the_mean_size": 9.1, "mean_absolute_difference_in_changes_between_members_as_percent_of_their_mean_size": 62.6}}}, {"quantity": "barrier for exchange with a surface atom, in eV", "methods_and_checks": ["Plane-wave PAW in the DFT code. Sites and paths were searched on a learned potential that was corrected to each member's first method, and were converged in every semilocal one, while any hybrid's values are single points. In an exchange the adatom takes a surface atom's place, and that atom becomes the adatom. On flat faces, mostly of metals, r²SCAN+rVV10's barriers have a median error of 26% against 87 measurements, which misses our mark of 20%. No strained, capped, alloyed or partly covered metal was among them."], "members": [{"member": "Al", "r²SCAN+rVV10": 0.761, "PBEsol": 0.74, "RPBE": 0.644}, {"member": "Co", "note": "Its own record lists a doubt, and the adatom is only metastable on the surface. A rearranged structure has an adsorption energy of -4.82 eV in r²SCAN+rVV10.", "r²SCAN+rVV10": 0.328, "PBEsol": 0.046, "RPBE": 0.023}, {"member": "Cu", "r²SCAN+rVV10": 0.333, "PBEsol": 0.328, "RPBE": 0.301}, {"member": "Mo", "note": "Its own record lists a doubt, and the adatom is only metastable on the surface. A rearranged structure has an adsorption energy of -5.73 eV in r²SCAN+rVV10.", "r²SCAN+rVV10": 0.555, "PBEsol": 0.431, "RPBE": 0.365}, {"member": "W", "note": "Its own record lists a doubt, and the adatom is only metastable on the surface.", "r²SCAN+rVV10": 0.269, "PBEsol": 0.211, "RPBE": 0.144}], "agreement": {"margin": 0.02, "all methods": {"on_each_member's_sign": {"agree": 5, "disagree": 0}, "on_each_pair's_order": {"agree": 8, "disagree": 1, "too_close_to_tell": 1}}, "PBEsol against r²SCAN+rVV10": {"on_each_member's_sign": {"agree": 5, "disagree": 0}, "on_each_pair's_order": {"agree": 8, "disagree": 1, "too_close_to_tell": 1}, "mean_difference": -0.098, "mean_absolute_difference_as_percent_of_the_mean_size": 21.8, "mean_absolute_difference_in_changes_between_members_as_percent_of_their_mean_size": 54.3}, "RPBE against r²SCAN+rVV10": {"on_each_member's_sign": {"agree": 5, "disagree": 0}, "on_each_pair's_order": {"agree": 8, "disagree": 1, "too_close_to_tell": 1}, "mean_difference": -0.154, "mean_absolute_difference_as_percent_of_the_mean_size": 34.2, "mean_absolute_difference_in_changes_between_members_as_percent_of_their_mean_size": 51.1}}}, {"quantity": "adsorption energy, in eV", "methods_and_checks": ["Plane-wave PAW in the DFT code. Sites and paths were searched on a learned potential that was corrected to each member's first method, and were converged in every semilocal one, while any hybrid's values are single points. An adsorption energy is from the clean slab and the free atom, and is negative where the atom binds. Against 26 measured adsorption energies of metal atoms, nearly all on metals, r²SCAN+rVV10's median error is 26% (0.53 eV; always guessing the measured median gives 15%), and it binds too strongly in 21. That misses our mark of 10%."], "members": [{"member": "Al", "r²SCAN+rVV10": -3.137, "PBEsol": -3.183, "RPBE": -2.646}, {"member": "Co", "note": "Its own record lists a doubt, and the adatom is only metastable on the surface. A rearranged structure has an adsorption energy of -4.82 eV in r²SCAN+rVV10.", "r²SCAN+rVV10": -3.484, "PBEsol": -4.593, "RPBE": -3.331}, {"member": "Cu", "r²SCAN+rVV10": -3.275, "PBEsol": -3.311, "RPBE": -2.534}, {"member": "Mo", "note": "Its own record lists a doubt, and the adatom is only metastable on the surface. A rearranged structure has an adsorption energy of -5.73 eV in r²SCAN+rVV10.", "r²SCAN+rVV10": -2.912, "PBEsol": -4.001, "RPBE": -2.951}, {"member": "W", "note": "Its own record lists a doubt, and the adatom is only metastable on the surface.", "r²SCAN+rVV10": -4.025, "PBEsol": -4.976, "RPBE": -3.877}], "agreement": {"margin": 0.02, "all methods": {"on_each_member's_sign": {"agree": 5, "disagree": 0}, "on_each_pair's_order": {"agree": 7, "disagree": 3}}, "PBEsol against r²SCAN+rVV10": {"on_each_member's_sign": {"agree": 5, "disagree": 0}, "on_each_pair's_order": {"agree": 8, "disagree": 2}, "mean_difference": -0.646, "mean_absolute_difference_as_percent_of_the_mean_size": 19.2, "mean_absolute_difference_in_changes_between_members_as_percent_of_their_mean_size": 123.9}, "RPBE against r²SCAN+rVV10": {"on_each_member's_sign": {"agree": 5, "disagree": 0}, "on_each_pair's_order": {"agree": 7, "disagree": 3}, "mean_difference": 0.299, "mean_absolute_difference_as_percent_of_the_mean_size": 9.3, "mean_absolute_difference_in_changes_between_members_as_percent_of_their_mean_size": 74.0}}}]}